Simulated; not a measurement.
{"formula": "PbO", "space_group": "Pbcm", "property": "point defect", "of": {"defect": "S on O's site"}, "method": {"name": "HSE06 supercell at one k-point, with the atoms held where r²SCAN+rVV10 left them after a search in PBEsol, and corrected for its size", "program": "VASP 6.6.1, with our DFT code for the band gap and the permittivities, and pydefect 0.10.1 for the correction", "known_error": "This sort of defect wasn't checked systematically, but donors' levels deeper than 0.1 eV were 0.3 eV from measured ones on average, and anion vacancies' 0.5 eV."}, "notes": ["Charges from +4 to −2 were calculated, in a supercell of 64 atoms whose images lie 11.1 Å apart. There, at one mean-value k-point, away from Γ, VASP relaxed 21 defect structures with PBEsol, and then, with r²SCAN+rVV10, the best at each charge that the defect held. A relaxation stops, often at its first step in the second functional, once it is predicted to gain under 4 meV more in the first or 8 meV in the second, and that gain is counted. One that runs out of steps may have up to 50 meV left. The size correction (after Kumagai and Oba) uses a static permittivity of 9 to over 200 by axis.", "No charge more positive than +4 was calculated, though it may reach one, so a level may be missing. An electron that might trap itself beside it wasn't sought. Only the nearest neighbours are listed, so longer bonds may be left out.", "In such a compound of Pb, HSE06's gap may be too wide as well as too narrow, and the levels' depths err with it.", "The remaining notes are on the crystal's structure and ground state.", "The gap in r²SCAN+rVV10 is typically 20 to 30% too narrow, by our tests.", "With spin–orbit coupling a gap in r²SCAN+rVV10 is usually too narrow, so it needn't be nearer the real one than the gap without."], "caution": "Some of these results are doubtful; see the notes after them.", "structure": {"cell": {"a": 5.93, "b": 5.509, "c": 4.706}, "sites": [["Pb", "4d", 0.2298, 0.0109, 0.25], ["O", "4d", 0.1329, 0.407, 0.25]], "relaxed_in": "r²SCAN+rVV10", "starting_structure": "a measured one from the Crystallography Open Database"}, "values": {"host_band_gap_eV": 2.96, "stable_charges": [4, 2, 0], "further_charges_may_be_stable": true, "transition_levels": [{"charges": "+4/+2", "above_valence_band_eV": 0.53, "below_conduction_band_eV": 2.42}, {"charges": "+2/0", "above_valence_band_eV": 1.0, "below_conduction_band_eV": 1.95}]}, "ground_state": {"method": "r²SCAN+rVV10", "program": "our DFT code", "energy_above_hull_meV_per_atom": 0, "magnetic_order": "none"}, "notes_on_the_results": {"notes": ["VASP then ran HSE06 on six of the defect's structures and on the perfect cell, with the atoms held. Those are the states that were stable in r²SCAN or might become so, and the hybrid hasn't tested any other charge. The valence-band top is the perfect cell's highest level, moved by r²SCAN's step from its k-point to the true top, and the gap of 3.0 eV is HSE06's by our DFT code. These values leave out spin–orbit coupling, which narrows the ground state's gap by 0.12 eV.", "As the Fermi level rises through the gap, the defect's charge goes from +4 to +2, then 0. (+4/+2) lies 0.53 eV above the valence-band top and 2.42 eV below the conduction-band bottom. It takes more than one electron at once (negative U), and there the charge +3 lies 0.33 eV higher. (+2/0) lies 1.00 eV above the valence-band top and 1.95 eV below the conduction-band bottom. It takes more than one electron at once (negative U), and there the charge +1 lies 0.44 eV higher. No negative state was found to be stable in the gap.", "Counting from the valence-band top, the study from r²SCAN+rVV10's energies, in the same gap, has (+4/+2) at 0.45 eV; (+2/0) at 0.88 eV.", "At a charge of 0, it has 5 Pb at 2.64 to 3.10 Å and 2 O at 3.15 Å, where O had 4 Pb at 2.23 to 2.46 Å and 2 O at 2.92 Å, and lies 0.6 Å off the site. At a charge of +2, it has 1 O at 1.71 Å, where O had 4 Pb at 2.23 to 2.46 Å (of which 4 Pb are now 2.63 to 3.05 Å away), and lies 0.6 Å off the site, and one O atom has moved 0.7 Å towards the defect's site. At a charge of +4, it has 1 O at 1.62 Å, where O had 4 Pb at 2.23 to 2.46 Å (of which 4 Pb are now 2.90 to 3.73 Å away), and lies 1.5 Å off the site, and one O atom has moved 1.6 Å off its site.", "At a charge of +3, HSE06 leaves a force of 0.8 eV/Å, net of any in the perfect cell, on an atom of a localised state that misses being stable by 0.33 eV, so that state might gain up to some tenths of an eV by relaxing."]}, "run_times": {"this_property": ["Our DFT code, r²SCAN single point, 2 runs (8 atoms): 4 s (240 k-points) and 5 s (72 k-points) on 4 vCPUs (AMD EPYC 9R45).", "Our DFT code, r²SCAN single point with band energies, 5 runs (8 atoms): from 4 s (72 k-points, bands at 15 k-points) to 12 s (72 k-points, bands at 49 k-points) on 4 vCPUs, summing to 36 s.", "Our DFT code, HSE06 single point with band energies (8 atoms, 64 k-points, bands at 5 k-points): 53 s on 16 vCPUs (AMD EPYC).", "Our DFT code, r²SCAN DFPT Γ-point phonons, permittivity and Born charges with their ground state (8 atoms, 96 k-points, further k-points of its own for the field's response): 20 s on 16 vCPUs (AMD EPYC).", "Our DFT code, r²SCAN DFPT Γ-point phonons with their ground state (8 atoms, 384 k-points): 33 s on 16 vCPUs (AMD EPYC).", "pydefect, finite-size charge corrections, 35 runs: 2 to 8 s each on 4 vCPUs (AMD EPYC), summing to 2.1 min.", "Its runs, timed or not, include those on the perfect crystal, and the semilocal search for the defect's structures."]}}